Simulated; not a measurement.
{"series": "Core levels after adsorption of water and the alcohols, ROH, on hydroxylated monoclinic ZrO₂(-111), with 4.5 bridging OH per nm²", "what_changes": "the group R", "about": "These values are gathered from the members' own records, and the series may have further members that aren't given here. A pair of members is compared in the methods that have both. The methods disagree on it if two put it in opposite orders, each by more than any stated margin, and it's otherwise too close to tell if one is within that margin. Signs are counted likewise. A percentage is null where the mean size is within the margin. Agreement between methods doesn't show that they're right.", "quantities": [{"quantity": "O 1s binding energy from the clean face's vacuum level, in eV", "methods_and_checks": ["Plane-wave PAW DFT in VASP 6.6.1, as the difference of total energies with and without a core hole, corrected on a surface for the hole's periodic images. Each functional takes the same structure, which r²SCAN+rVV10 in our DFT code relaxed, mostly from a learned potential's proposal. Each element's binding energies are tied to one measured line, so the functionals' agreement on their size shows little, and it's their changes between members that test them. The runs have a frozen core, and on our test molecules r²SCAN's 2p shifts of Al, Si, P and S were on average 6 to 7% larger than all-electron PySCF's, by up to 0.6 eV, and some metals' were off by as large a share or more. A small shift whose initial- and final-state parts nearly cancel can be off by a larger one. A member with unlike atoms of an element gives the sort that its note names. Unless the quantity names an element, that atom can be of another element from one member to the next, as the one that binds comes first. Outside metals each face has its own zero, its vacuum level, so a change of binding energy between faces includes that of their potentials, and spectra wouldn't show it as it stands. Members can differ in their site and coverage, and their own records have the known errors."], "members": [{"member": "H2O", "note": "1s of O in H2O, bonded to 2 H, and to Zr of the surface; its sort is unchecked against measurements", "r²SCAN": 537.59, "HSE06": 537.6, "PBEsol": 537.54}, {"member": "MeOH", "note": "1s of O in MeOH, bonded to H and C, and to Zr of the surface; its sort is unchecked against measurements", "r²SCAN": 537.35, "HSE06": 537.34, "PBEsol": 537.39}, {"member": "EtOH", "note": "1s of O in EtOH, bonded to H and C, and to Zr of the surface; its sort is unchecked against measurements", "r²SCAN": 537.2, "HSE06": 537.2, "PBEsol": 537.24}, {"member": "iPrOH", "note": "1s of O in iPrOH, bonded to H and C, and to Zr of the surface; its sort is unchecked against measurements", "r²SCAN": 537.05, "HSE06": 537.05, "PBEsol": 537.1}, {"member": "BuOH", "note": "1s of O in BuOH, bonded to H and C, and to Zr of the surface; its sort is unchecked against measurements", "r²SCAN": 537.13, "HSE06": 537.12, "PBEsol": 537.18}], "agreement": {"margin": 0.1, "all methods": {"on_each_member's_sign": {"agree": 5, "disagree": 0}, "on_each_pair's_order": {"agree": 8, "disagree": 0, "too_close_to_tell": 2}}, "HSE06 against r²SCAN": {"on_each_member's_sign": {"agree": 5, "disagree": 0}, "on_each_pair's_order": {"agree": 8, "disagree": 0, "too_close_to_tell": 2}, "mean_difference": -0.002, "mean_absolute_difference_as_percent_of_the_mean_size": 0.0, "mean_absolute_difference_in_changes_between_members_as_percent_of_their_mean_size": 3.8}, "PBEsol against r²SCAN": {"on_each_member's_sign": {"agree": 5, "disagree": 0}, "on_each_pair's_order": {"agree": 8, "disagree": 0, "too_close_to_tell": 2}, "mean_difference": 0.026, "mean_absolute_difference_as_percent_of_the_mean_size": 0.0, "mean_absolute_difference_in_changes_between_members_as_percent_of_their_mean_size": 16.2}}}, {"quantity": "shift of the named atom's line from the free molecule's, in eV", "methods_and_checks": ["Plane-wave PAW DFT in VASP 6.6.1, as the difference of total energies with and without a core hole, corrected on a surface for the hole's periodic images. Each functional takes the same structure, which r²SCAN+rVV10 in our DFT code relaxed, mostly from a learned potential's proposal. Each element's binding energies are tied to one measured line, so the functionals' agreement on their size shows little, and it's their changes between members that test them. The runs have a frozen core, and on our test molecules r²SCAN's 2p shifts of Al, Si, P and S were on average 6 to 7% larger than all-electron PySCF's, by up to 0.6 eV, and some metals' were off by as large a share or more. A small shift whose initial- and final-state parts nearly cancel can be off by a larger one. A member with unlike atoms of an element gives the sort that its note names. Unless the quantity names an element, that atom can be of another element from one member to the next, as the one that binds comes first. Outside metals each face has its own zero, its vacuum level, so a change of binding energy between faces includes that of their potentials, and spectra wouldn't show it as it stands. Members can differ in their site and coverage, and their own records have the known errors."], "members": [{"member": "H2O", "note": "1s of O in H2O, bonded to 2 H, and to Zr of the surface; counted from free H2O's O bonded to 2 H; its sort is unchecked against measurements", "r²SCAN": -2.31, "HSE06": -2.3, "PBEsol": -2.36}, {"member": "MeOH", "note": "1s of O in MeOH, bonded to H and C, and to Zr of the surface; counted from free MeOH's O bonded to H and C; its sort is unchecked against measurements", "r²SCAN": -1.75, "HSE06": -1.76, "PBEsol": -1.79}, {"member": "EtOH", "note": "1s of O in EtOH, bonded to H and C, and to Zr of the surface; counted from free EtOH's O bonded to H and C; its sort is unchecked against measurements", "r²SCAN": -1.56, "HSE06": -1.56, "PBEsol": -1.59}, {"member": "iPrOH", "note": "1s of O in iPrOH, bonded to H and C, and to Zr of the surface; counted from free iPrOH's O bonded to H and C; its sort is unchecked against measurements", "r²SCAN": -1.44, "HSE06": -1.45, "PBEsol": -1.47}, {"member": "BuOH", "note": "1s of O in BuOH, bonded to H and C, and to Zr of the surface; counted from free BuOH's O bonded to H and C; its sort is unchecked against measurements", "r²SCAN": -1.51, "HSE06": -1.51, "PBEsol": -1.53}], "agreement": {"margin": 0.1, "all methods": {"on_each_member's_sign": {"agree": 5, "disagree": 0}, "on_each_pair's_order": {"agree": 8, "disagree": 0, "too_close_to_tell": 2}}, "HSE06 against r²SCAN": {"on_each_member's_sign": {"agree": 5, "disagree": 0}, "on_each_pair's_order": {"agree": 8, "disagree": 0, "too_close_to_tell": 2}, "mean_difference": -0.002, "mean_absolute_difference_as_percent_of_the_mean_size": 0.4, "mean_absolute_difference_in_changes_between_members_as_percent_of_their_mean_size": 2.5}, "PBEsol against r²SCAN": {"on_each_member's_sign": {"agree": 5, "disagree": 0}, "on_each_pair's_order": {"agree": 8, "disagree": 0, "too_close_to_tell": 2}, "mean_difference": -0.034, "mean_absolute_difference_as_percent_of_the_mean_size": 2.0, "mean_absolute_difference_in_changes_between_members_as_percent_of_their_mean_size": 3.5}}}, {"quantity": "shift from the substrate's own line, of a surface atom that the species has changed, in eV", "methods_and_checks": ["Plane-wave PAW DFT in VASP 6.6.1, as the difference of total energies with and without a core hole, corrected on a surface for the hole's periodic images. Each functional takes the same structure, which r²SCAN+rVV10 in our DFT code relaxed, mostly from a learned potential's proposal. Each element's binding energies are tied to one measured line, so the functionals' agreement on their size shows little, and it's their changes between members that test them. The runs have a frozen core, and on our test molecules r²SCAN's 2p shifts of Al, Si, P and S were on average 6 to 7% larger than all-electron PySCF's, by up to 0.6 eV, and some metals' were off by as large a share or more. A small shift whose initial- and final-state parts nearly cancel can be off by a larger one. A member with unlike atoms of an element gives the sort that its note names. Unless the quantity names an element, that atom can be of another element from one member to the next, as the one that binds comes first. Outside metals each face has its own zero, its vacuum level, so a change of binding energy between faces includes that of their potentials, and spectra wouldn't show it as it stands. Members can differ in their site and coverage, and their own records have the known errors."], "members": [{"member": "H2O", "note": "3d5/2 of surface Zr bonded to 6 O, and to O of the species; its sort is unchecked against measurements", "r²SCAN": 0.33, "HSE06": 0.36, "PBEsol": 0.31}, {"member": "MeOH", "note": "3d5/2 of surface Zr bonded to 6 O, and to O of the species; its sort is unchecked against measurements", "r²SCAN": 0.05, "HSE06": 0.07, "PBEsol": 0.05}, {"member": "EtOH", "note": "3d5/2 of surface Zr bonded to 6 O, and to O of the species; its sort is unchecked against measurements", "r²SCAN": 0.04, "HSE06": 0.06, "PBEsol": 0.04}, {"member": "iPrOH", "note": "3d5/2 of surface Zr bonded to 6 O, and to O of the species; its sort is unchecked against measurements", "r²SCAN": 0.05, "HSE06": 0.07, "PBEsol": 0.05}, {"member": "BuOH", "note": "3d5/2 of surface Zr bonded to 6 O, and to O of the species; its sort is unchecked against measurements", "r²SCAN": 0.04, "HSE06": 0.06, "PBEsol": 0.04}], "agreement": {"margin": 0.1, "all methods": {"on_each_member's_sign": {"agree": 1, "disagree": 0, "too_close_to_tell": 4}, "on_each_pair's_order": {"agree": 4, "disagree": 0, "too_close_to_tell": 6}}, "HSE06 against r²SCAN": {"on_each_member's_sign": {"agree": 1, "disagree": 0, "too_close_to_tell": 4}, "on_each_pair's_order": {"agree": 4, "disagree": 0, "too_close_to_tell": 6}, "mean_difference": 0.022, "mean_absolute_difference_as_percent_of_the_mean_size": 21.6, "mean_absolute_difference_in_changes_between_members_as_percent_of_their_mean_size": 3.4}, "PBEsol against r²SCAN": {"on_each_member's_sign": {"agree": 1, "disagree": 0, "too_close_to_tell": 4}, "on_each_pair's_order": {"agree": 4, "disagree": 0, "too_close_to_tell": 6}, "mean_difference": -0.004, "mean_absolute_difference_as_percent_of_the_mean_size": 3.9, "mean_absolute_difference_in_changes_between_members_as_percent_of_their_mean_size": 6.8}}}, {"quantity": "C 1s binding energy from the clean face's vacuum level, in eV", "methods_and_checks": ["Plane-wave PAW DFT in VASP 6.6.1, as the difference of total energies with and without a core hole, corrected on a surface for the hole's periodic images. Each functional takes the same structure, which r²SCAN+rVV10 in our DFT code relaxed, mostly from a learned potential's proposal. Each element's binding energies are tied to one measured line, so the functionals' agreement on their size shows little, and it's their changes between members that test them. The runs have a frozen core, and on our test molecules r²SCAN's 2p shifts of Al, Si, P and S were on average 6 to 7% larger than all-electron PySCF's, by up to 0.6 eV, and some metals' were off by as large a share or more. A small shift whose initial- and final-state parts nearly cancel can be off by a larger one. A member with unlike atoms of an element gives the sort that its note names. Unless the quantity names an element, that atom can be of another element from one member to the next, as the one that binds comes first. Outside metals each face has its own zero, its vacuum level, so a change of binding energy between faces includes that of their potentials, and spectra wouldn't show it as it stands. Members can differ in their site and coverage, and their own records have the known errors."], "members": [{"member": "MeOH", "note": "1s of C in MeOH, bonded to 3 H and O; its sort is unchecked against measurements", "r²SCAN": 291.26, "HSE06": 291.29, "PBEsol": 291.16}, {"member": "EtOH", "note": "1s of C in EtOH, bonded to 2 H, O and C; its sort is unchecked against measurements", "r²SCAN": 291.24, "HSE06": 291.3, "PBEsol": 291.19}, {"member": "iPrOH", "note": "1s of C in iPrOH, bonded to H, O and 2 C; its sort is unchecked against measurements", "r²SCAN": 291.37, "HSE06": 291.44, "PBEsol": 291.35}, {"member": "BuOH", "note": "1s of C in BuOH, bonded to 2 H, O and C; its sort is unchecked against measurements", "r²SCAN": 291.11, "HSE06": 291.16, "PBEsol": 291.05}], "agreement": {"margin": 0.1, "all methods": {"on_each_member's_sign": {"agree": 4, "disagree": 0}, "on_each_pair's_order": {"agree": 5, "disagree": 0, "too_close_to_tell": 1}}, "HSE06 against r²SCAN": {"on_each_member's_sign": {"agree": 4, "disagree": 0}, "on_each_pair's_order": {"agree": 5, "disagree": 0, "too_close_to_tell": 1}, "mean_difference": 0.0525, "mean_absolute_difference_as_percent_of_the_mean_size": 0.0, "mean_absolute_difference_in_changes_between_members_as_percent_of_their_mean_size": 16.2}, "PBEsol against r²SCAN": {"on_each_member's_sign": {"agree": 4, "disagree": 0}, "on_each_pair's_order": {"agree": 5, "disagree": 0, "too_close_to_tell": 1}, "mean_difference": -0.0575, "mean_absolute_difference_as_percent_of_the_mean_size": 0.0, "mean_absolute_difference_in_changes_between_members_as_percent_of_their_mean_size": 31.2}}}]}